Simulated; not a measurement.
{"formula": "La2MgZn4Ga3", "space_group": "P-4m2", "property": "surface energy and work function", "of": {"face": "(1 1 2)", "termination": "ZnGa, with La2MgZn2Ga at 0.61 Å beneath it as cut"}, "method": {"name": "r²SCAN on a slab", "program": "dft", "known_error": "In our r²SCAN tests, work functions were 0.2 eV too low on average and up to 0.7 (37 faces of 16 crystals), and five elements' mean surface energies within 21% of measurement; compounds' are untested."}, "notes": ["The surface stress is rough: in our test on one face of a metal, it went from 0.8 to 1.9 N/m with the mesh and the thickness.", "The cut breaks 10.6 La–Zn (3.33 to 3.34 Å), 7.9 La–Ga (3.27 to 3.57 Å), 7.9 Zn–Ga (2.57 to 2.64 Å), 2.6 La–Mg (3.57 Å), 2.6 Mg–Ga (3.06 Å), 2.6 Mg–Zn (2.64 Å) and 2.6 Zn–Zn (3.06 Å) bonds per nm², for the two new faces together.", "The slab is bare and stoichiometric. A learned potential (PET-OMat) chose its cut and starting positions, from which r²SCAN relaxed it. A reconstruction may have been missed, and no other thickness was tried."], "values": {"surface_energy_J_per_m2": 1.1, "work_function_eV": 3.77, "tensile_surface_stress_averaged_over_directions_N_per_m": 1.0, "outer_atoms_move_out_from_slab_middle_A": {"Zn": -0.26, "Ga": -0.22}}, "structure": {"cell": {"a": 4.322, "c": 10.789}, "sites": [["La", "2g", 0, 0.5, 0.2637], ["Mg", "1a", 0, 0, 0], ["Zn", "1c", 0.5, 0.5, 0.5], ["Zn", "1d", 0, 0, 0.5], ["Zn", "2g", 0, 0.5, 0.8587], ["Ga", "1b", 0.5, 0.5, 0], ["Ga", "2g", 0, 0.5, 0.6295]], "relaxed_in": "r²SCAN", "starting_structure": "a calculated one from the Alexandria database", "slab": {"atoms": 40, "thickness_A": 10.6, "surface_cell": {"a": 6.11, "b": 12.4, "gamma": 90.0}}}, "ground_state": {"method": "r²SCAN", "program": "dft", "energy_above_hull_meV_per_atom": 8, "magnetic_order": "none"}, "run_times": {"this_property": ["The learned potential PET-OMat, first guess at the structure, which DFT may not use (10 atoms): 8 s on 4 vCPUs (AMD EPYC).", "The learned potential PET-OMat, screening and relaxations of candidate slabs, 3 runs (at most 112 atoms): from 28 s (1 face) to 5.7 min (13 faces) on 16 vCPUs (AMD EPYC), summing to 6.7 min.", "r²SCAN relaxation in a fixed cell, 4 runs (cell with vacuum): from 20 s (10 atoms, 81 k-points, 5 steps) to 69 s (40 atoms, 18 k-points, 6 steps) on 16 vCPUs, summing to 2.9 min.", "r²SCAN single point, 7 runs: from 18 s (10 atoms, 1,170 k-points) to 76 s (40 atoms, 45 k-points, cell with vacuum) on 16 vCPUs, summing to 4.9 min.", "r²SCAN single point (10 atoms, 169 k-points, cell with vacuum): 41 s on 4 vCPUs (AMD EPYC).", "Together these used 3.9 vCPU-hours.", "These runs were for 4 cuts of its faces together."]}}